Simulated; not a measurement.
{"formula": "LiSbO3", "space_group": "Pnna", "property": "dielectric response", "method": {"name": "r²SCAN perturbation theory, at 0 K", "program": "dft", "known_error": "In our tests against measurements, in r²SCAN, electronic permittivities of main-group and closed-shell compounds were typically 4% too high (65 crystals), and static ones under 20 were 4% off (85, mostly measured at room temperature)."}, "notes": ["The indices and the reflectance, at normal incidence, hold well below the gap and above the vibrations, and the polarisability is by Clausius and Mossotti's relation. A single permittivity is a mean over directions, and the single index and the reflectance follow from the mean electronic permittivity. The principal indices are listed lowest first, and the birefringence is their spread.", "Tensors have x along a and y in the plane of a and b, and a Born tensor is that of the atom at its site's listed position, with a row for each direction of the field. An element's sites are numbered in the structure's order.", "The listed frequencies are harmonic, at Γ and transverse, with each degenerate set given once. Stability away from Γ wasn't calculated.", "The values leave out spin–orbit coupling.", "The remaining notes are on the crystal's structure and ground state.", "The gap in r²SCAN is typically 20 to 30% too narrow, by our tests."], "structure": {"cell": {"a": 5.197, "b": 4.892, "c": 8.522}, "sites": [["Li", "4c", 0.25, 0, 0.1919], ["Sb", "4c", 0.25, 0, 0.5948], ["O", "4d", 0.5915, 0.25, 0.25], ["O", "8e", 0.0752, 0.2071, 0.4192]], "relaxed_in": "r²SCAN", "starting_structure": "a measured one from the Crystallography Open Database"}, "values": {"static_permittivity": 12.1, "electronic_permittivity": 3.55, "ionic_permittivity": 8.55, "refractive_index": 1.88, "principal_refractive_indices": [1.802, 1.913, 1.931], "birefringence": 0.129, "reflectance_below_the_gap": 0.094, "electronic_polarisability_Å3_per_formula_unit": 5.94, "static_permittivity_tensor": [[12.3, 0, 0], [0, 11.4, 0], [0, 0, 12.6]], "electronic_permittivity_tensor": [[3.73, 0, 0], [0, 3.25, 0], [0, 0, 3.66]], "born_charges_e": [{"site": "Li", "mean": 1.15, "tensor": [[1.2, -0.02, 0], [0, 1.16, 0], [0, 0, 1.1]]}, {"site": "Sb", "mean": 4.62, "tensor": [[4.94, -0.02, 0], [-0.49, 4.0, 0], [0, 0, 4.94]]}, {"site": "O1", "mean": -2.02, "tensor": [[-1.64, 0, 0], [0, -2.15, 0.97], [0, 0.94, -2.27]]}, {"site": "O2", "mean": -1.88, "tensor": [[-2.25, -0.07, -0.41], [-0.14, -1.5, 0.2], [-0.38, 0.18, -1.89]]}], "infrared_active_frequencies_cm-1": [98, 158, 168, 230, 261, 263, 276, 301, 323, 365, 393, 434, 491, 529, 531, 566, 588, 606, 612, 677, 730], "permittivity_that_each_adds": [0.53, 0.41, 0.72, 0.51, 1.24, 2.02, 0.37, 0.14, 0.37, 0.04, 0.0, 0.63, 0.05, 0.36, 0.03, 0.14, 0.45, 0.25, 0.12, 0.1, 0.07], "other_optical_frequencies_cm-1": [85, 154, 181, 192, 199, 199, 229, 234, 243, 255, 274, 282, 292, 304, 311, 329, 359, 369, 394, 404, 438, 456, 471, 519, 528, 541, 553, 584, 624, 654, 655, 675, 676, 699, 706, 783], "highest_polar_longitudinal_frequency_cm-1": 792}, "ground_state": {"method": "r²SCAN", "program": "dft", "energy_above_hull_meV_per_atom": 0, "magnetic_order": "none"}, "notes_on_the_results": {"notes": ["Of the 8.55 that the ions add to the mean permittivity, 2.02 comes from the vibration at 263 cm⁻¹ (kinetic energy 57% Li and 42% O), 1.24 from that at 261 cm⁻¹ (57% Li and 35% O) and 0.72 from that at 168 cm⁻¹ (69% Li and 31% O). The lowest vibration that adds 0.1 or more is at 98 cm⁻¹ (64% Sb and 30% O), and adds 0.53. The polar vibrations' mean frequency, weighted by what each adds and taken over inverse squares, is 223 cm⁻¹.", "The lowest optical vibration's kinetic energy is 52% Sb and 47% O, and the highest one's 91% O.", "The structure's symmetry forbids piezoelectricity."]}, "run_times": {"this_property": ["r²SCAN DFPT Γ-point phonons, permittivity and Born charges with their ground state (20 atoms, 48 k-points, further k-points of its own for the field's response): 1.9 min on 4 vCPUs (Intel Xeon 6975P-C)."]}}